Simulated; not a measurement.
{"formula": "Ni2RhGa", "space_group": "P4/mmm", "property": "magnetic ground state among collinear orders", "method": {"name": "r²SCAN", "program": "dft", "known_error": "On metals of V to Ni other than oxides and halides in our tests, it told rightly whether a magnet has a net moment or is an antiferromagnet in 82 of 96, made strong magnets' net moments 14% too large on average, and gave moments to 13 of 22 that have no magnetic order. Its competing phases and elements may have used any of our builds. Put on one zero, their energies agreed within 0.13 meV per atom in nine of ten, but about one magnetic run in fifty ended in another state."}, "notes": ["The moments are spins alone, and a site's is that within a sphere whose radius is about 0.4 of its atom's shortest bond.", "Moments that are too large can reverse the polarisation's sign, as they do in iron.", "In our tests r²SCAN made most magnetic metals' net moments too large, a few by over half. A weak moment can be several times too large, and even a large one may not be real."], "caution": "Some of these results are doubtful; see the notes after them.", "values": {"magnetic_order": "ferromagnetic", "kind_of_order_is_decided_in_this_method": true, "net_moment_μB_per_formula_unit": 1.36, "magnetisation_T": 0.33, "site_moments_μB": {"Ni": 0.61, "Rh": 0.28}, "spin_polarisation_at_fermi_level_percent": -30, "list_of_orders": [{"order": "parallel spins", "energy_meV_per_magnetic_atom": 0}, {"order": "spins opposed in none of the Ni–Ni pairs at 2.52 Å, none at 3.57 Å and all at 3.82 Å (no moment on Rh)", "energy_meV_per_magnetic_atom": 27}, {"order": "spins opposed in 1/4 of the Ni–Ni pairs at 2.52 Å, half at 3.57 Å and half at 3.82 Å (0.4 μB on Ni and 0.1 μB on Rh)", "energy_meV_per_magnetic_atom": 33}, {"order": "spins opposed in half of the Ni–Ni pairs at 3.57 Å and none at 3.82 Å (0.5 μB on only half of the Ni and no moment on Rh)", "energy_meV_per_magnetic_atom": 42}]}, "structure": {"cell": {"a": 3.566, "c": 3.817}, "sites": [["Ni", "2e", 0, 0.5, 0.5], ["Rh", "1a", 0, 0, 0], ["Ga", "1c", 0.5, 0.5, 0]], "relaxed_in": "r²SCAN", "starting_structure": "a calculated one from the Alexandria database"}, "ground_state": {"method": "r²SCAN", "program": "dft", "energy_above_hull_meV_per_atom": 69}, "notes_on_the_results": {"notes": ["By their coarse meshes of k-points, the list's energies can be several meV off.", "The polarisation is averaged over about 0.1 eV, and is negative since it favours the minority spin.", "This is the lowest state found from 11 collinear starts. The list's distances and energies, per Ni, are from rougher runs with fewer k-points, on the structure relaxed from parallel spins. With the two compared states relaxed and with the full k-points, the best other state lies 27 meV per Ni higher. The list leaves out further states, from +43 up."]}}